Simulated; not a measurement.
{"series": "Core levels of the products of the adsorption of the compounds MI4 on bare RuAl(110)", "what_changes": "the central atom M", "about": "These values are gathered from the members' own records, and the series may have further members that aren't given here. A pair of members is compared in the methods that have both. The methods disagree on it if two put it in opposite orders, each by more than any stated margin, and it's otherwise too close to tell if one is within that margin. Signs are counted likewise. A percentage is null where the mean size is within the margin. Agreement between methods doesn't show that they're right.", "quantities": [{"quantity": "shift of the named atom's line from the free molecule's, in eV", "methods_and_checks": ["Plane-wave PAW DFT in VASP 6.6.1, as the difference of total energies with and without a core hole, corrected on a surface for the hole's periodic images. Each functional takes the same structure, which r²SCAN+rVV10 in our DFT code relaxed, mostly from a learned potential's proposal. Each element's binding energies are tied to one measured line, so the functionals' agreement on their size shows little, and it's their changes between members that test them. The runs have a frozen core, and on our test molecules r²SCAN's 2p shifts of Al, Si, P and S were on average 6 to 7% larger than all-electron PySCF's, by up to 0.6 eV, and some metals' were off by as large a share or more. A small shift whose initial- and final-state parts nearly cancel can be off by a larger one. A member with unlike atoms of an element gives the sort that its note names. Unless the quantity names an element, that atom can be of another element from one member to the next, as the one that binds comes first. Outside metals each face has its own zero, its vacuum level, so a change of binding energy between faces includes that of their potentials, and spectra wouldn't show it as it stands. Members can differ in their site and coverage, and their own records have the known errors."], "members": [{"member": "SiI4", "note": "2p3/2 of Si in ISi, bonded to I, and to 2 Ru of the surface; counted from free SiI4's Si bonded to 4 I; its sort is unchecked against measurements", "r²SCAN": -4.49, "RPBE": -4.32, "PBEsol": -4.17}, {"member": "TiI4", "note": "The runs have no spin, and for such a Ti cases with and without spin compare poorly.", "RPBE": -3.69, "PBEsol": -3.53}]}, {"quantity": "I 3d5/2 binding energy from the Fermi level, in eV", "methods_and_checks": ["Plane-wave PAW DFT in VASP 6.6.1, as the difference of total energies with and without a core hole, corrected on a surface for the hole's periodic images. Each functional takes the same structure, which r²SCAN+rVV10 in our DFT code relaxed, mostly from a learned potential's proposal. Each element's binding energies are tied to one measured line, so the functionals' agreement on their size shows little, and it's their changes between members that test them. The runs have a frozen core, and on our test molecules r²SCAN's 2p shifts of Al, Si, P and S were on average 6 to 7% larger than all-electron PySCF's, by up to 0.6 eV, and some metals' were off by as large a share or more. A small shift whose initial- and final-state parts nearly cancel can be off by a larger one. A member with unlike atoms of an element gives the sort that its note names. Unless the quantity names an element, that atom can be of another element from one member to the next, as the one that binds comes first. Outside metals each face has its own zero, its vacuum level, so a change of binding energy between faces includes that of their potentials, and spectra wouldn't show it as it stands. Members can differ in their site and coverage, and their own records have the known errors."], "members": [{"member": "SiI4", "note": "3d5/2 of I, bonded to 2 Ru of the surface; its sort is unchecked against measurements", "r²SCAN": 619.6, "RPBE": 619.66, "PBEsol": 619.67}, {"member": "TiI4", "note": "3d5/2 of I, bonded to 2 Ru and Al of the surface; its sort is unchecked against measurements", "r²SCAN": 619.62, "RPBE": 619.7, "PBEsol": 619.71}], "agreement": {"margin": 0.1, "all methods": {"on_each_member's_sign": {"agree": 2, "disagree": 0}, "on_each_pair's_order": {"agree": 0, "disagree": 0, "too_close_to_tell": 1}}, "RPBE against r²SCAN": {"on_each_member's_sign": {"agree": 2, "disagree": 0}, "on_each_pair's_order": {"agree": 0, "disagree": 0, "too_close_to_tell": 1}, "mean_difference": 0.07, "mean_absolute_difference_as_percent_of_the_mean_size": 0.0, "mean_absolute_difference_in_changes_between_members_as_percent_of_their_mean_size": null}, "PBEsol against r²SCAN": {"on_each_member's_sign": {"agree": 2, "disagree": 0}, "on_each_pair's_order": {"agree": 0, "disagree": 0, "too_close_to_tell": 1}, "mean_difference": 0.08, "mean_absolute_difference_as_percent_of_the_mean_size": 0.0, "mean_absolute_difference_in_changes_between_members_as_percent_of_their_mean_size": null}}}, {"quantity": "shift from the substrate's own line, of a surface atom that the species has changed, in eV", "methods_and_checks": ["Plane-wave PAW DFT in VASP 6.6.1, as the difference of total energies with and without a core hole, corrected on a surface for the hole's periodic images. Each functional takes the same structure, which r²SCAN+rVV10 in our DFT code relaxed, mostly from a learned potential's proposal. Each element's binding energies are tied to one measured line, so the functionals' agreement on their size shows little, and it's their changes between members that test them. The runs have a frozen core, and on our test molecules r²SCAN's 2p shifts of Al, Si, P and S were on average 6 to 7% larger than all-electron PySCF's, by up to 0.6 eV, and some metals' were off by as large a share or more. A small shift whose initial- and final-state parts nearly cancel can be off by a larger one. A member with unlike atoms of an element gives the sort that its note names. Unless the quantity names an element, that atom can be of another element from one member to the next, as the one that binds comes first. Outside metals each face has its own zero, its vacuum level, so a change of binding energy between faces includes that of their potentials, and spectra wouldn't show it as it stands. Members can differ in their site and coverage, and their own records have the known errors."], "members": [{"member": "SiI4", "note": "3d5/2 of surface Ru bonded to 6 Al and 4 Ru, and to Si of the species; its sort is unchecked against measurements", "r²SCAN": 0.16, "RPBE": 0.15, "PBEsol": 0.13}, {"member": "TiI4", "note": "3d5/2 of surface Ru bonded to 6 Al and 4 Ru, and to Ti and I of the species; its sort is unchecked against measurements", "r²SCAN": 0.46, "RPBE": 0.45, "PBEsol": 0.45}], "agreement": {"margin": 0.1, "all methods": {"on_each_member's_sign": {"agree": 2, "disagree": 0}, "on_each_pair's_order": {"agree": 1, "disagree": 0}}, "RPBE against r²SCAN": {"on_each_member's_sign": {"agree": 2, "disagree": 0}, "on_each_pair's_order": {"agree": 1, "disagree": 0}, "mean_difference": -0.01, "mean_absolute_difference_as_percent_of_the_mean_size": 3.2, "mean_absolute_difference_in_changes_between_members_as_percent_of_their_mean_size": 0.0}, "PBEsol against r²SCAN": {"on_each_member's_sign": {"agree": 2, "disagree": 0}, "on_each_pair's_order": {"agree": 1, "disagree": 0}, "mean_difference": -0.02, "mean_absolute_difference_as_percent_of_the_mean_size": 6.5, "mean_absolute_difference_in_changes_between_members_as_percent_of_their_mean_size": 6.7}}}]}